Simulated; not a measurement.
{"formula": "LiRuF6", "space_group": "R-3", "property": "lattice thermal conductivity", "of": {"temperature_K": 600}, "method": {"name": "the phonons' Boltzmann equation with three-phonon, four-phonon and isotope scattering but none by spins, and wave-like tunnelling between branches, on forces from r²SCAN", "program": "The DFT code, phono3py 4.13 and FourPhonon 1.3, with our own scripts for the force constants", "known_error": "In our tests near 300 K, some in PBEsol, crystals that were too anharmonic for this method or had imaginary modes came out at 0.3 to 4 times the measured value."}, "notes": ["The crystal is taken as perfectly ordered, and any mixing of its elements on one kind of site, as in a solid solution, would usually lower the conductivity, and greatly if their masses differ widely.", "Wavevectors q are in the reciprocal axes of the conventional cell.", "The remaining notes are on the crystal's structure and ground state.", "r²SCAN can choose the wrong magnetic order, or give one to a crystal that really has none."], "caution": "Some of these results are doubtful; see the notes after them.", "values": {"conductivity_W_per_m_K": null}, "structure": {"cell": {"a": 5.026, "c": 13.505}, "sites": [["Li", "3a", 0, 0, 0], ["Ru", "3b", 0, 0, 0.5], ["F", "18f", 0.0141, 0.3831, 0.2467]], "relaxed_in": "r²SCAN", "starting_structure": "a calculated one from the Materials Project"}, "ground_state": {"method": "r²SCAN", "program": "dft", "energy_above_hull_meV_per_atom": 0, "magnetic_order": "antiferromagnetic"}, "notes_on_the_results": {"notes": ["The conductivity isn't settled, since at 600 K the calculated widths of its phonons are on average 20.0% of their frequencies, counting none as over 100%, and we trust this perturbation theory only up to 8%. Without four-phonon scattering, whose calculated rates are unsure once they are so high, the mean width would be 9.4%. The fitted force constants give no imaginary phonon.", "The solution itself came to 1.03 W/(m K), as a mean over directions. That and the figures below may be far off, and count as no values. In our tests, crystals that were too anharmonic mostly came out at 0.4 to 0.9 times their measured conductivities, but CuI at 4 times. The force constants were fitted to the forces in 84 randomly displaced supercells, with Born charges found by perturbation theory with PBEsol+U, on the crystal as relaxed in that, with a U of 3.5 eV on Ru.", "By direction, the solution came to 1.00 W/(m K) in the plane of a and b, and 1.10 along c.", "The forces are those of the antiferromagnetic state that was calculated, at 0 K. Its spins then have less symmetry than the crystal, so the fit averages the force constants over their domains, and misses the harmonic forces by 0.6%. Heat that the spins carry is left out, and so is their scattering of phonons. That scattering would lower the lattice's part, above all where the spins are disordered. In our test at 300 K, MnF₂, MnO and MnTe, and NiO and Fe₂O₃ with a U, came out at 0.7 to 1.4 times their measured conductivities, but Cr₂O₃ at 3.4 times.", "The heat capacity is 3.16 MJ/(m³ K). In displacements as large as classical thermal motion's, the cubic forces are 25% of the harmonic ones. The strongest bonds set that figure, which says little of a loosely held atom. Over all the modes, most of which carry little heat, the phonons' widths are on average 20.0% of their frequencies, and would be 9.4% without four-phonon scattering. Four-phonon collisions make 31% of the scattering of those that carry the heat.", "Half of the heat is carried by phonons below 50 cm⁻¹, and nine tenths below 263, in a spectrum that reaches 724 and whose widest gap runs from 397 to 573. Half is carried by free paths of over 3.1 nm, in modes that hold 1.4% of the heat capacity. Half is carried by phonons that are faster than 2.0 km/s, and half by those that live longer than 1.5 ps. These medians follow whichever modes still carry the heat, so more scattering can raise them.", "By frequency, in steps of 100 cm⁻¹ from zero, the shares of the heat are 85, 2, 6, 1, 0, 1 and 5%, with 1% above 700. By branch, counted from the lowest at each wavevector, the first 6 carry 36, 26, 22, 0, 0 and 1%, and the other 18 together 13%.", "These are the 8 modes with the largest shares of the heat on this mesh of 1,089 wavevectors, each with its number of equivalent wavevectors, its frequency, speed and lifetime, and their joint share: branch 1 at q = (1/11, 0, 0), ×6, 16 cm⁻¹, 2.7 km/s, 9.5 ps, 4.4%; branch 2 at q = (1/11, 0, 0), ×6, 17 cm⁻¹, 3.0 km/s, 6.3 ps, 3.6%; branch 3 at q = (1/11, 0, 0), ×6, 23 cm⁻¹, 3.6 km/s, 3.7 ps, 3.2%; branch 3 at q = (0, 0, 1/3), ×2, 33 cm⁻¹, 3.8 km/s, 6.0 ps, 2.6%; branch 1 at q = (1/11, 0, 1/3), ×6, 21 cm⁻¹, 2.0 km/s, 9.6 ps, 2.5%; branch 2 at q = (0, 1/11, 1/3), ×6, 23 cm⁻¹, 2.4 km/s, 5.1 ps, 1.9%; branch 3 at q = (1/11, 0, 1/3), ×6, 40 cm⁻¹, 3.5 km/s, 2.2 ps, 1.9%; branch 1 at q = (0, 1/11, 1/3), ×6, 21 cm⁻¹, 2.0 km/s, 6.8 ps, 1.8%. The modes nearest Γ also stand for the longer waves that the mesh misses, so their shares, and those of the lowest frequencies, depend on the mesh. The four-phonon rates are sampled at random, so the lifetime and share of a mode that is scattered mostly that way can be far off.", "It would be 38% higher without four-phonon scattering, the same with one isotope of each element, and the same by relaxation times. Tunnelling between modes gives 44% of it, or 0.46 W/(m K), which is left out of the shares of the heat above. Our own correction for the longest sound waves, which phono3py's mesh samples poorly, gives 6% of the conductivity. In grains of 100 nm, whose walls scatter every phonon, it is 1.00 W/(m K), or 97% as much. That includes 0.46 W/(m K) of tunnelling, which was calculated again with the walls' scattering added to the modes' widths. Of the heat in those grains, tunnelling aside, half is carried below 54 cm⁻¹ and nine tenths below 271, and the lowest three branches carry 84%. With tunnelling, the conductivity within such a grain is 0.97 W/(m K) along a, 0.97 along b and 1.05 along c. Tunnelling isn't calculated again for the mean values without four-phonon scattering and with one isotope of each element, but is held at 0.46 W/(m K).", "By the fitted force constants, the lowest optical mode at Γ is 102 cm⁻¹, with 100% of its kinetic energy on F; and the lowest mode of the waves that double the cell, at q = (0, 1/2, 1), is 65 cm⁻¹, moving the atoms mostly perpendicular to c, with 49% of its kinetic energy on Ru and 48% on F. A mode can be low because its atoms are heavy, so these shares needn't show which atom is held most loosely.", "At 600 K its phonons are strongly damped. Heat then also shifts their frequencies, which is left out, and can change the value by a third or more.", "A separate calculation of its harmonic spectrum, by frozen waves, found no imaginary mode at its own wavevectors.", "The remaining notes are on the crystal's structure and ground state.", "Without a U, the gap in r²SCAN of a compound with moments on an open d shell can be several times too narrow.", "The ground state leaves out spin–orbit coupling, which is strong on Ru, and can change or remove the moments, and with them the order and any gap."]}, "run_times": {"this_property": ["Drawing of randomly displaced supercells: 4 s on 4 vCPUs (AMD EPYC).", "r²SCAN single point, 70 runs (spin-polarised): from 13 s (48 atoms, 6 k-points) to 4.2 min (64 atoms, 2×2×2 k-mesh) on 4 vCPUs, summing to 64 min.", "r²SCAN single point, 14 runs (spin-polarised): from 11 s (48 atoms, 2×2×2 k-mesh) to 29 s (80 atoms, 2×2×2 k-mesh) on 16 vCPUs (AMD EPYC), summing to 5.1 min.", "r²SCAN single point, 4 runs (80 atoms, 6 k-points, spin-polarised): 3 to 4 s each on one H100 GPU, summing to 14 s.", "PBEsol+U single point (16 atoms, 54 k-points, spin-polarised): 8 s on 4 vCPUs (Intel Xeon 6975P-C).", "PBEsol+U single point (16 atoms, 192 k-points, spin-polarised): 8 s on 16 vCPUs (AMD EPYC).", "PBEsol+U relaxation (16 atoms, 54 k-points, spin-polarised, 7 steps): 23 s on 4 vCPUs (Intel Xeon 6975P-C).", "PBEsol+U single point with band energies (16 atoms, 192 k-points, bands at 134 k-points, spin-polarised): 53 s on 4 vCPUs (Intel Xeon 6975P-C).", "PBEsol+U single point with band energies (16 atoms, 192 k-points, bands at 14 k-points, spin-polarised): 12 s on 16 vCPUs (AMD EPYC).", "PBEsol+U DFPT permittivity and Born charges with their ground state (16 atoms, 72 k-points, 288-point k-mesh for the field's response in a reduced basis, spin-polarised): 2.6 min on 16 vCPUs (AMD EPYC).", "phono3py and FourPhonon, phonon Boltzmann transport with three-phonon scattering and randomly sampled four-phonon processes, after a fit of force constants to given forces (8 atoms, 1,089 three-phonon q-points): 2.9 min on 16 vCPUs (AMD EPYC).", "Together these used 7.3 vCPU-hours and 14 s of an H100."]}}